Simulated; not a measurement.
{"material": "amorphous Al₆₀Y₄₀ oxide", "nominal_atomic_percent": {"Al": 24.0, "O": 60.0, "Y": 16.0}, "how_its_cells_were_made": "The learned potential PET-MAD-S 1.6 cooled 6 melts of about 100 atoms (starting temperature 3200 to 4100 K) at 70 to 89 K/ps, with its pressure corrected to DFT's, to 45% of their starting temperature, and then to 300 K in a few ps. VASP, in r²SCAN+rVV10 without spin, then relaxed each glass's atoms and volume at 0 K. Springs kept the hot anions from pairing. So fast a quench leaves more disorder than a real glass has, and the composition may really crystallise or unmix.", "cell": "Number 4 of 6. One cell's values scatter about the glass's.", "atoms_in_the_cell": {"Al": 24, "O": 60, "Y": 16}, "structure": {"method": "A learned potential's quench, last relaxed in r²SCAN+rVV10 by our DFT code.", "cubic_cell_side_angstrom": 10.771, "positions_angstrom": {"Al": [[3.54, 7.82, 6.31], [9.84, 9.3, 10.46], [5.74, 5.66, 5.96], [1.09, 9.07, 5.24], [8.11, 8.59, 1.61], [6.51, 8.52, 5.5], [5.62, 2.75, 4.7], [5.9, 4.6, 8.98], [3.27, 3.39, 3.51], [9.02, 1.68, 4.22], [5.46, 8.61, 2.45], [3.12, 5.44, 9.48], [6.44, 0.24, 4.62], [3.87, 10.55, 0.57], [8.28, 4.7, 0.72], [10.49, 6.65, 1.16], [9.49, 9.61, 3.9], [9.21, 7.19, 5.97], [8.92, 0.68, 1.5], [6.52, 10.33, 10.4], [4.06, 8.02, 9.33], [2.04, 8.32, 0.54], [0.72, 3.15, 4.67], [0.38, 2.07, 7.66]], "O": [[7.04, 10.23, 6.04], [2.37, 7.89, 5.0], [1.72, 4.58, 4.38], [10.56, 6.07, 10.3], [6.51, 4.22, 5.18], [8.77, 8.07, 4.31], [2.83, 8.11, 7.89], [9.28, 5.62, 1.89], [9.79, 3.0, 5.04], [6.94, 4.33, 1.92], [5.29, 3.73, 10.57], [1.3, 7.1, 1.73], [3.02, 1.33, 0.87], [3.32, 9.55, 9.98], [1.82, 10.3, 6.22], [5.93, 9.48, 3.91], [9.09, 5.64, 5.17], [4.84, 6.24, 9.56], [9.25, 3.39, 0.1], [3.8, 4.75, 2.54], [1.67, 5.37, 8.32], [6.53, 5.65, 7.54], [5.71, 8.85, 9.19], [2.5, 4.22, 10.59], [4.73, 2.31, 3.17], [7.05, 3.27, 8.4], [2.56, 9.66, 1.6], [8.43, 10.08, 2.54], [5.43, 9.88, 1.21], [9.4, 8.64, 8.88], [7.51, 1.11, 0.57], [9.74, 8.21, 1.16], [10.61, 8.33, 6.3], [7.86, 9.23, 0.01], [9.86, 1.57, 2.68], [7.29, 5.57, 10.27], [4.1, 4.19, 8.29], [9.31, 0.16, 5.06], [3.93, 3.32, 5.23], [0.81, 8.91, 10.1], [6.26, 6.88, 4.82], [7.77, 8.01, 6.73], [9.4, 6.22, 7.62], [1.37, 2.61, 6.29], [5.27, 1.16, 5.57], [4.24, 7.41, 2.2], [10.46, 0.51, 7.96], [7.43, 0.12, 8.74], [1.88, 2.11, 3.67], [9.93, 3.23, 8.1], [2.77, 7.06, 10.29], [0.47, 9.68, 3.69], [5.15, 0.77, 10.18], [4.94, 8.83, 6.37], [3.54, 0.9, 7.8], [6.84, 7.49, 2.05], [4.03, 6.13, 6.05], [10.19, 0.16, 0.41], [7.22, 1.72, 4.01], [1.45, 2.1, 9.05]], "Y": [[5.49, 10.62, 7.69], [0.42, 7.21, 8.52], [2.69, 4.52, 6.6], [3.56, 2.41, 9.68], [1.84, 10.35, 8.47], [5.84, 2.35, 1.33], [8.93, 9.99, 7.15], [8.47, 4.37, 6.84], [3.07, 1.18, 5.67], [2.62, 6.46, 3.29], [7.77, 5.84, 3.56], [1.22, 0.54, 2.05], [8.44, 2.0, 9.36], [7.54, 7.32, 8.86], [5.25, 5.69, 1.06], [0.44, 4.04, 9.91]]}}, "density": {"method": "The volume that VASP's r²SCAN+rVV10 gave after the learned potential's quench.", "known_error": "It was 4% from the measured density (root mean square) in 45 oxide glasses and dense films.", "g_per_cm3": 4.03}, "thermal_conductivity": {"method": "Calculated by the harmonic theory of Allen and Feldman, in r²SCAN+rVV10 without spin, by our plane-wave PAW DFT code. That relaxed the cell's atoms again at its volume, to 0.003 eV/Å, and found its force constants by perturbation theory, at 500 eV and Γ. They were interpolated to 4×4×4 wavevectors, with the long-ranged forces of the Born charges. A mode's diffusivity sums its couplings to the others by the heat flux, and we gave that sum's delta function a Gaussian's standard deviation of 1.3 meV, which is four spacings of the lower half of the modes. The modes have Bose–Einstein statistics, and the structure is frozen at every temperature. Anharmonicity, the long free paths of sound waves, any electrons' heat and a film's interfaces are left out.", "known_error": "It usually reads low, and it failed its check on films. For about 55 bulk oxide glasses at room temperature, it gave a median 0.8 of the measured value, and 0.65 to 1.1 for eight in ten. About a quarter of those were measured as diffusivities, which we multiplied by our own heat capacities. For 19 oxide and nitride films the median was 0.8 too, but that range was 0.5 to 1.6, and it predicted the changes between one laboratory's films no better than assuming none. In–Zn and In–Ga–Zn oxides read 0.45 to 0.75, and no oxide of Hf or Zr could be checked. Other temperatures are nearly unchecked, and the cold values can be much lower still, as Si₃N₄'s was at 100 K.", "at_300_k_w_per_m_k": 0.959, "along_x_y_and_z_at_300_k_w_per_m_k": [1.05, 0.962, 0.864], "by_temperature_w_per_m_k": {"100 K": 0.44, "150 K": 0.636, "200 K": 0.78, "250 K": 0.884, "300 K": 0.959, "400 K": 1.06, "500 K": 1.11, "600 K": 1.14}}, "dielectric_response": {"method": "Perturbation theory in r²SCAN+rVV10 by our DFT code, on a shifted 2×2×2 mesh, with the ions' part from the harmonic modes at Γ. One soft mode can dominate that part in a cell.", "known_error": "These weren't themselves checked against measurements. In 356 oxide cells both constants were a median 2% above those of a method in VASP, whose static constant erred by about 25% against measured oxides. That one was 1.6 to 1.8 times too high for five of nine films with much La or Zr, and only 0.4 to 0.6 of the four highest measured constants, those of Nb₂O₅, SrTa₂O₆, LaLuO₃ and a bismuth borate.", "electronic_dielectric_constant": 3.23, "static_dielectric_constant": 14.7, "mean_born_charges_e": {"Al": 2.72, "O": -2.05, "Y": 3.61}}, "run_times": ["r²SCAN+rVV10 relaxation, perturbation theory with a field and Allen–Feldman sums in our DFT code (100 atoms): 445 s on 16 vCPUs (AMD EPYC)."]}